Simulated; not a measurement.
{"formula": "CaAl2Si2O8", "space_group": "P-1", "property": "point defect", "of": {"defect": "Al on Si's site", "site": ["Si", "2i", 0.4044, 0.7607, 0.4459]}, "method": {"name": "DD-RSH-CAM supercell at one k-point, with the atoms held where r²SCAN left them after a search in PBEsol, and corrected for its size", "program": "VASP 6.6.1, with our DFT code for the band gap and the permittivities, and pydefect 0.10.1 for the correction"}, "notes": ["This Al has no valence electron left to give once the defect's charge is −1, so at +1 the further holes are on the host's atoms. Only the nearest neighbours are listed, so longer bonds may be left out.", "The remaining notes are on the crystal's structure and ground state.", "The gap in r²SCAN is typically 20 to 30% too narrow, by our tests."], "caution": "Some of these results are doubtful; see the notes after them.", "structure": {"cell": {"a": 8.149, "b": 8.765, "c": 9.474, "alpha": 89.68, "beta": 82.3, "gamma": 84.89}, "sites": [["Ca", "2i", 0.1892, 0.0816, 0.0767], ["Ca", "2i", 0.2677, 0.4224, 0.5], ["Al", "2i", 0.0238, 0.7778, 0.555], ["Al", "2i", 0.1114, 0.7278, 0.0475], ["Al", "2i", 0.3802, 0.4324, 0.8101], ["Al", "2i", 0.4997, 0.0598, 0.3112], ["Si", "2i", 0.0016, 0.4458, 0.2061], ["Si", "2i", 0.1064, 0.07, 0.706], ["Si", "2i", 0.4044, 0.7607, 0.4459], ["Si", "2i", 0.4762, 0.7462, 0.9544], ["O", "2i", 0.0066, 0.0651, 0.331], ["O", "2i", 0.0088, 0.7002, 0.8982], ["O", "2i", 0.026, 0.12, 0.8703], ["O", "2i", 0.0664, 0.3778, 0.3531], ["O", "2i", 0.089, 0.2071, 0.5901], ["O", "2i", 0.1337, 0.5592, 0.1377], ["O", "2i", 0.1828, 0.4658, 0.7539], ["O", "2i", 0.2282, 0.6983, 0.5108], ["O", "2i", 0.2924, 0.8255, 0.0217], ["O", "2i", 0.295, 0.0102, 0.7122], ["O", "2i", 0.3725, 0.9148, 0.3596], ["O", "2i", 0.3955, 0.2802, 0.9289], ["O", "2i", 0.4329, 0.1314, 0.1536], ["O", "2i", 0.4455, 0.5958, 0.8723], ["O", "2i", 0.4748, 0.2154, 0.4325], ["O", "2i", 0.4974, 0.3887, 0.6414]], "relaxed_in": "r²SCAN", "starting_structure": "a calculated one from the Materials Project"}, "values": {"host_band_gap_eV": 9.47, "stable_charges": [1, 0, -1], "transition_levels": [{"charges": "+1/0", "above_valence_band_eV": 1.93, "below_conduction_band_eV": 7.54}, {"charges": "0/-1", "above_valence_band_eV": 3.0, "below_conduction_band_eV": 6.48}]}, "ground_state": {"method": "r²SCAN", "program": "our DFT code", "energy_above_hull_meV_per_atom": 4, "magnetic_order": "none"}, "notes_on_the_results": {"notes": ["Charges from +1 to −1 were calculated, in a supercell of 104 atoms whose images lie 11.4 Å apart. There, at one mean-value k-point, away from Γ, VASP relaxed 14 defect structures with PBEsol, and then, with r²SCAN, the best at each charge that the defect held. A relaxation stops, often at its first step in the second functional, once it is predicted to gain under 4 meV more in the first or 8 meV in the second, and that gain is counted. One that runs out of steps may have up to 50 meV left. The size correction (after Kumagai and Oba) uses a static permittivity of 5.5 to 10.2 by axis. Of three sites it is on the one that is lowest at a charge of −1, by 0.05 and 0.23 eV in PBEsol. Its other charges were started only there, and on another site its levels may differ. Of the four sites that Si has, only three were calculated.", "VASP then ran DD-RSH-CAM on three of the defect's structures and on the perfect cell, with the atoms held. Those are the states that were stable in r²SCAN or might become so, and the hybrid hasn't tested any other charge. The valence-band top is the perfect cell's highest level, moved by r²SCAN's step from its k-point to the true top, and the gap of 9.5 eV is DD-RSH-CAM's by our DFT code. DD-RSH-CAM's share of exact exchange falls from 100% at short range to 40% at long range, which is the inverse of the crystal's electronic permittivity, and is half way between at 0.3 Å.", "As the Fermi level rises through the gap, the defect's charge goes from +1 to 0, then −1. (+1/0) lies 1.93 eV above the valence-band top and 7.54 eV below the conduction-band bottom. (0/−1) lies 3.00 eV above the valence-band top and 6.48 eV below the conduction-band bottom.", "Counting from the valence-band top, the study from r²SCAN's energies, in HSE06's gap of 6.7 eV, has (0/−1) at 1.43 eV. That puts (0/−1) 5.30 eV below HSE06's conduction-band bottom.", "At a charge of −1, it has 4 O at 1.73 to 1.78 Å, where Si had 4 O at 1.59 to 1.64 Å. At a charge of 0, with one unpaired electron and 74% of the atoms' spin on one O, it has 4 O at 1.71 to 1.76 Å, where Si had 4 O at 1.59 to 1.64 Å. At a charge of +1, it has 5 O at 1.71 to 1.98 Å, where Si had 4 O at 1.59 to 1.64 Å, and lies 0.7 Å off the site, and one O atom has moved 1.4 Å off its site, and two O have formed a bond of 1.51 Å.", "At a charge of 0, DD-RSH-CAM leaves a force of 2.9 eV/Å, net of any in the perfect cell, on an atom, so that state might gain up to some tenths of an eV by relaxing.", "In the study in r²SCAN, the last hole at a charge of +1 is bound hardly more deeply, if at all, than one that traps itself in the perfect crystal, which gains 1.08 eV with its self-interaction avoided. So it may belong or pass to the host, and that charge may not be stable. In our tests on nine oxides of Zn, Cd or main-group metals, DD-RSH-CAM's gap was always wider than the measured one, by 0.7 eV on average. So this gap may be too wide, and levels may lie nearer one edge or both than is given.", "Another form of this crystal is 4 meV per atom lower, so this one may be unstable to a distortion that this supercell can't hold."], "on_the_method": {"known_error": "This sort of defect wasn't checked systematically, but donors' levels deeper than 0.1 eV were 0.4 eV from measured ones on average, and anion vacancies' 0.2 eV."}}, "run_times": {"this_property": ["Our DFT code, r²SCAN DFPT permittivity and Born charges with their ground state (52 atoms, 16 k-points, further k-points of its own for the field's response): 5 s on one H100 GPU.", "Our DFT code, RPA@r²SCAN dielectric matrix at one q-point with its ground state (52 atoms, 1 k-point, 2,786 empty bands, 100 eV screening cutoff): 86 s on 16 vCPUs (AMD EPYC).", "Our DFT code, DD-RSH-CAM single point (52 atoms, 12 k-points): 2.4 min on 32 vCPUs (AMD EPYC).", "Our DFT code, r²SCAN single point (52 atoms, 16 k-points): 9 s on 16 vCPUs (AMD EPYC).", "Our DFT code, HSE06 single point (52 atoms, 12 k-points): 2.5 min on 32 vCPUs (AMD EPYC).", "Our DFT code, r²SCAN single point with band energies (52 atoms, 36 k-points, bands at 4 k-points): 17 s on 16 vCPUs (AMD EPYC).", "Our DFT code, r²SCAN DFPT Γ-point phonons, permittivity and Born charges with their ground state (52 atoms, 16 k-points, further k-points of its own for the field's response): 9 s on one H100 GPU.", "pydefect, finite-size charge corrections, 16 runs: 2 to 4 s each on 4 vCPUs, summing to 40 s.", "Its runs, timed or not, include those on the perfect crystal, and the semilocal search for the defect's structures."]}}